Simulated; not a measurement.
{"formula": "Sr(H2SO4)(HSO4)2", "space_group": "P-1", "property": "one free layer's structure and bands, and the energy to peel it off the crystal", "method": {"name": "r²SCAN+rVV10, with HSE06 for the gap that is marked so", "program": "dft", "known_error": "In our tests its exfoliation energies lay within the wide scatter of measurements for three crystals and 35% under the one measurement for a fourth, the gaps of 11 monolayers were on average a fifth narrower than tunnelling spectra give on a substrate (which itself narrows them), and the ionisation energies of three dichalcogenides were within 0.15 eV of the usual values on a substrate, so that with the narrow gaps their affinities came out 0.4 to 0.6 eV too large, while wide-gap BN's ionisation energy was 1.5 eV too small. Those tests were all without HSE06."}, "notes": ["The layers touch through hydrogen atoms and may be held by hydrogen bonds, which hold none of the crystals in our tests.", "The layer's values leave out spin–orbit coupling.", "The shortest contact between the crystal's layers is H–O.", "The layer was relaxed with about 14 Å of vacuum between its images, keeping its symmetry, and wasn't tested for distortions or unstable vibrations. Its cell is converged to about 0.3% by its stress, with any steps made between relaxations in fixed cells.", "The space group and the ground state are the bulk crystal's, as are the sizes of the errors in the later notes, though their warnings about the method hold for the layer too.", "The remaining notes are on the crystal's structure and ground state.", "The gap in r²SCAN+rVV10 is typically 20 to 30% too narrow, by our tests."], "caution": "Some of these results are doubtful; see the notes after them.", "values": {"exfoliation_energy_meV_per_Å2": 23.3, "exfoliation_energy_meV_per_atom": 28, "exfoliation_energy_without_relaxing_the_layer_meV_per_Å2": 38.1, "layer_band_gap_eV": 6.93, "layer_gap_is_direct": true, "layer_valence_top_at": "Γ", "layer_conduction_bottom_at": "Γ", "layer_band_gap_hse06_eV": 8.1, "layer_ionisation_energy_eV": 8.99, "layer_electron_affinity_eV": 2.06, "layer_magnetic_order": "none", "layer_thickness_between_outermost_nuclei_Å": 10.76, "layer_strain_when_freed_percent": {"least": -3.2, "greatest": 0.8}, "layer_spacing_in_the_crystal_Å": 9.82, "shortest_contact_between_layers_Å": 1.62}, "structure": {"free_layer": {"layer_group_in_its_standard_setting": "p-1", "cell": {"a": 5.985, "b": 8.299, "gamma": 111.38}, "columns": ["element", "x", "y", "height_Å"], "atoms": [["Sr", 0.0072, 0.252, -0.695], ["Sr", 0.9928, 0.748, 0.695], ["H", 0.5337, 0.0846, -4.354], ["H", 0.0531, 0.9931, -3.653], ["H", 0.8283, 0.4587, -3.337], ["H", 0.4421, 0.7492, -1.482], ["H", 0.5579, 0.2508, 1.482], ["H", 0.1717, 0.5413, 3.337], ["H", 0.9469, 0.0069, 3.653], ["H", 0.4663, 0.9154, 4.354], ["S", 0.9145, 0.18, -4.379], ["S", 0.3482, 0.9748, -1.827], ["S", 0.6505, 0.5273, -1.741], ["S", 0.3495, 0.4727, 1.741], ["S", 0.6518, 0.0252, 1.827], ["S", 0.0855, 0.82, 4.379], ["O", 0.0935, 0.2358, -5.378], ["O", 0.6655, 0.136, -5.018], ["O", 0.8915, 0.0026, -3.767], ["O", 0.3143, 0.9911, -3.27], ["O", 0.9343, 0.2982, -3.256], ["O", 0.7645, 0.5521, -3.156], ["O", 0.407, 0.4036, -1.818], ["O", 0.2909, 0.7789, -1.509], ["O", 0.5904, 0.0705, -1.402], ["O", 0.6651, 0.7015, -1.341], ["O", 0.1619, 0.009, -1.062], ["O", 0.8045, 0.4728, -0.845], ["O", 0.1955, 0.5272, 0.845], ["O", 0.8381, 0.991, 1.062], ["O", 0.3349, 0.2985, 1.341], ["O", 0.4096, 0.9295, 1.402], ["O", 0.7091, 0.2211, 1.509], ["O", 0.593, 0.5964, 1.818], ["O", 0.2355, 0.4479, 3.156], ["O", 0.0657, 0.7018, 3.256], ["O", 0.6857, 0.0089, 3.27], ["O", 0.1085, 0.9974, 3.767], ["O", 0.3345, 0.864, 5.018], ["O", 0.9065, 0.7642, 5.378]], "relaxed_in": "r²SCAN+rVV10"}, "bulk_crystal": {"cell": {"a": 5.993, "b": 8.373, "c": 9.951, "alpha": 81.84, "beta": 83.31, "gamma": 70.78}, "sites": [["Sr", "2i", 0.0015, 0.2613, 0.4431], ["H", "2i", 0.011, 0.9782, 0.8695], ["H", "2i", 0.2525, 0.5859, 0.122], ["H", "2i", 0.4449, 0.2195, 0.6653], ["H", "2i", 0.4994, 0.1539, 0.0773], ["S", "2i", 0.1241, 0.2227, 0.0595], ["S", "2i", 0.3412, 0.99, 0.6812], ["S", "2i", 0.3839, 0.5417, 0.3191], ["O", "2i", 0.0127, 0.7141, 0.057], ["O", "2i", 0.0436, 0.3142, 0.177], ["O", "2i", 0.151, 0.0318, 0.1018], ["O", "2i", 0.1609, 0.9704, 0.6034], ["O", "2i", 0.1797, 0.4975, 0.3903], ["O", "2i", 0.2892, 0.9496, 0.828], ["O", "2i", 0.2995, 0.1854, 0.6524], ["O", "2i", 0.3413, 0.7233, 0.3315], ["O", "2i", 0.3793, 0.2118, 0.0082], ["O", "2i", 0.3987, 0.5157, 0.167], ["O", "2i", 0.3906, 0.5683, 0.6363], ["O", "2i", 0.4166, 0.0994, 0.3609]], "relaxed_in": "r²SCAN+rVV10", "starting_structure": "a calculated one from the Materials Project"}}, "ground_state": {"method": "r²SCAN+rVV10", "program": "dft", "energy_above_hull_meV_per_atom": 0, "magnetic_order": "none"}, "notes_on_the_results": {"notes": ["The layer changes its shape when it's freed, with atoms moving by up to 0.8 Å.", "Where the edges lie is less sure than the gap, since other valleys may come close.", "In HSE06, by the DFT code, at the same positions and without spin–orbit coupling, the layer's gap is 8.10 eV, direct or nearly so. The crystal's gap in HSE06 is 8.09 eV."]}, "run_times": {"this_property": ["r²SCAN+rVV10 single point, 15 runs (40 atoms): from 9 s to 17 s (both of those: 36 k-points) on 16 vCPUs (AMD EPYC), summing to 3.0 min.", "r²SCAN+rVV10 relaxation in a fixed cell, 9 runs (40 atoms): from 24 s (12 k-points, cell with vacuum, 8 steps) to 40 s (12 k-points, cell with vacuum, 14 steps) on 16 vCPUs (AMD EPYC), summing to 4.4 min.", "r²SCAN+rVV10 single point with band energies, 2 runs (40 atoms, 12 k-points, cell with vacuum): 25 s (bands at 14 k-points) and 49 s (bands at 62 k-points) on 16 vCPUs (AMD EPYC).", "HSE06 single point with band energies (40 atoms, 6 k-points, bands at 1 k-point, cell with vacuum): 31 s on 32 vCPUs (AMD EPYC).", "HSE06 single point with band energies (40 atoms, 18 k-points, bands at 2 k-points): 37 s on 16 vCPUs (AMD EPYC).", "Together these used 2.7 vCPU-hours."]}}